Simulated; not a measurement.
{"formula": "CoMnFeO4", "space_group": "P4_122", "property": "effective masses", "method": {"name": "r²SCAN+U without spin–orbit coupling or phonons, as the bare bands' conductivity masses, averaged over each edge's carriers at 300 K", "program": "The DFT code and BoltzTraP2 26.3.1", "known_error": "We have no test on magnets, whose masses depend strongly on the functional and the U."}, "notes": ["A carrier's mass is the harmonic mean over directions.", "The distance to the next band is the least at one k-point, among the states within 0.1 eV of the edge.", "A density-of-states mass is that of one band with both spins which would hold as many carriers.", "The moments are held in their order, which a real crystal may have lost at 300 K. Another order, even of nearly the same energy, can halve or double a heavy mass.", "These masses can depend strongly on the U, and with the same U two codes differed by a quarter in one of our tests. Real carriers in such a crystal may hop as small polarons, which are left out.", "The remaining notes are on the crystal's structure and ground state.", "In our tests on oxides, the gap in r²SCAN with a U missed measured ones by 0.5 eV on average, and was about as often too wide as too narrow.", "r²SCAN+U can choose the wrong magnetic order, or give one to a crystal that really has none."], "caution": "Some of these results are doubtful; see the notes after them.", "structure": {"cell": {"a": 5.856, "c": 8.82}, "sites": [["Co", "4c", 0.2462, 0.2462, 0.375], ["Mn", "4a", 0, 0.2524, 0], ["Fe", "4b", 0.5, 0.2493, 0], ["O", "8d", 0.0285, 0.2443, 0.7516], ["O", "8d", 0.2453, 0.4825, 0.9873]], "relaxed_in": "r²SCAN+U (U = 2.3 eV on Co, 1.7 eV on Mn and 2.5 eV on Fe)", "starting_structure": "a calculated one from the Open Quantum Materials Database"}, "values": {"electron_mass_mₑ": 1.4, "electron_masses_by_direction_mₑ": {"in the ab plane": 1.1, "along c": 3.6}, "electron_density_of_states_mass_mₑ": 1.4, "effective_density_of_conduction_states_at_300_K_per_cm3": 4.2e+19, "conduction_bottom_at": "A", "distance_to_the_next_conduction_band_of_its_spin_eV": 0.0, "distance_to_the_conduction_bottom_of_the_other_spin_eV": 0.27, "hole_mass_mₑ": 1.7, "hole_masses_by_direction_mₑ": {"in the ab plane": 3.3, "along c": 0.86}, "hole_density_of_states_mass_mₑ": 1.2, "effective_density_of_valence_states_at_300_K_per_cm3": 3.4e+19, "valence_top_at": "Γ", "distance_to_the_next_valence_band_of_its_spin_eV": 0.44, "distance_to_the_valence_top_of_the_other_spin_eV": 1.44}, "ground_state": {"method": "r²SCAN+U", "program": "dft", "energy_above_hull_meV_per_atom": 23, "magnetic_order": "ferrimagnetic", "kind_of_order_is_decided_in_this_method": false}, "notes_on_the_results": {"notes": ["Two bands of one spin meet at the conduction bottom, to within 5 meV.", "HSE06 puts the conduction bottom at Γ, so the electrons' masses may differ from these.", "The gap of these bands, 0.52 eV, is well under HSE06's, 1.71, but HSE06 can overstate the gaps of such compounds, so either may be the nearer.", "The real crystal may be a metal, without these band edges.", "The remaining notes are on the crystal's structure and ground state.", "The magnetic order is undecided, since the lowest states are too close to rank with confidence.", "In rougher runs, whose k-points may differ, another magnetic order lies only 0.9 meV per Co or Mn or Fe atom above the one that is given, and has a gap in r²SCAN+U that is about 0.4 eV wider."]}, "run_times": {"this_property": ["r²SCAN+U single point with band energies, 8 runs (28 atoms, 150 k-points, spin-polarised): from 27 s (bands at 1 k-point) to 2.3 min (bands at 160 k-points) on 16 vCPUs (AMD EPYC), summing to 13 min.", "BoltzTraP2, band interpolation and Boltzmann transport (28 atoms, 9 bands, 315 irreducible k-points): 7 s on 4 vCPUs (AMD EPYC).", "Together these used 3.6 vCPU-hours."]}}